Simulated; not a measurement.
{"material": "amorphous In₆₂Zn₃₈ oxide", "family": "amorphous oxide semiconductors", "design": {"base": "Zn", "second": "In", "second_percent": 62, "third": null, "third_percent": 0, "fourth": null, "fourth_percent": 0}, "nominal_atomic_percent": {"In": 26.84, "O": 56.71, "Zn": 16.45}, "method": "One cell of this glass, which learned potentials quenched from the melt and DFT then relaxed. One cell's values scatter about the glass's. Springs kept the hot anions from pairing. So fast a quench leaves more disorder than a real glass has, and the composition may really crystallise or unmix. VASP then calculated the cells in r²SCAN+rVV10 at one k-point, without spin. A cell counts as relaxed if no force is over 0.15 eV/Å. A learned potential proposes how the ions follow a strain or a field, and directions in which it slides are pinned. That can leave one cell's modulus a fifth too high. The moduli are Voigt's averages, an upper bound. Neighbours are counted within 1.32 times the cation's usual distance to its three nearest anions, and their means are over the cations. The mean bond length averages each kind of bond's median. The formation energy is from the elements' crystals and molecules, whose runs had their own cutoff and k-meshes, with no correction. The electrons' responses are plain r²SCAN's. ε∞ is from our DFT code, by perturbation theory on a 3×3×3 mesh, with the cells as VASP had relaxed them. The ions' part of κ is VASP's, with Born charges from a finite field at one k-point. The spectrum is VASP's, of independent electrons on a 3×3×3 mesh, with the empty bands raised by HSE06's shift. Tauc's line is fitted where α is 30,000 to 200,000 per cm, and no gap is given where it ends well below the cells' lowest transitions. The index is at 633 nm, from our DFT code's ε∞, with that spectrum's dispersion.", "check_against_measurements": {"summary": "Against measurements on dense films and bulk glasses of oxides and oxynitrides, this method's mean error, and its root-mean-square error in a change, were: density 1% low and 5% (45 cases); Young's modulus 18% low and 21% (29 cases); index 1% high and 3% (34 cases); dielectric constant κ 3% low and 37% (76 cases); Tauc gap 13% low and 23% (31 cases, and 1 with no value). Over amorphous materials of all sorts, they were 1% high and 2% for 50 bond lengths, and 1% high and 13% for 53 coordination numbers. No formation energy or thermal conductivity was compared. Those cases had ε∞ from VASP's finite field at one k-point, so the index and κ with our DFT code's ε∞ haven't been compared with measurements.", "properties": {"density": {"bar": "met", "least_change_taken_as_resolved": "12%"}, "Young's modulus": {"bar": "missed, with an error in a change of 21% (23% among films), against a bar of 11% and 64% for predicting no change", "least_change_taken_as_resolved": "26%"}, "refractive index": {"bar": "missed, with an error in a change of 4.1% among films, against a bar of 3.5% and 19% for predicting no change", "least_change_taken_as_resolved": "7%"}, "dielectric constant κ": {"bar": "missed, with an error in a change of 37% (45% among films), against a bar of 15% and 90% for predicting no change", "least_change_taken_as_resolved": "57%"}, "mean bond length": {"bar": "missed, with an error in a change of 2.7% among films, against a bar of 2% and 22% for predicting no change", "least_change_taken_as_resolved": "4%"}, "mean coordination number": {"bar": "missed, with an error in a change of 13% (15% among films), against a bar of 10% and 69% for predicting no change", "least_change_taken_as_resolved": "17%"}}}, "atoms_in_the_cell": {"In": 26, "O": 55, "Zn": 16}, "density_g_per_cm3": 6.36, "youngs_modulus_gpa": 107.44, "mean_coordination": 5.095, "mean_bond_length_angstrom": 2.109, "formation_energy_ev_per_atom": -1.693, "static_dielectric_constant": 12.873, "refractive_index": 2.201, "bulk_modulus_gpa": 104.656, "shear_modulus_gpa": 40.424, "electronic_dielectric_constant": 4.445, "hse06_gap_between_levels_at_gamma_ev": 2.022, "failures": [], "structure_from_the_learned_potential": {"cubic_cell_side_angstrom": 10.902, "positions_angstrom": {"In": [[0.187, 1.648, 3.844], [9.295, 8.058, 8.794], [1.079, 10.168, 9.228], [0.831, 7.255, 0.547], [9.975, 5.113, 9.411], [10.436, 1.989, 9.186], [9.19, 10.252, 0.861], [3.736, 9.429, 1.231], [7.66, 3.187, 1.889], [0.015, 10.379, 6.171], [10.776, 3.657, 1.166], [4.363, 0.766, 9.651], [0.289, 4.729, 6.41], [1.679, 7.196, 8.034], [5.673, 10.401, 5.223], [7.436, 5.428, 6.645], [2.204, 1.373, 0.955], [3.797, 4.98, 6.829], [2.212, 1.778, 6.636], [8.657, 8.271, 5.599], [9.172, 4.907, 3.922], [7.312, 3.107, 9.212], [5.721, 7.888, 7.823], [7.696, 10.814, 8.245], [8.06, 2.414, 5.9], [2.284, 4.167, 3.764]], "O": [[2.84, 7.611, 0.493], [0.429, 5.383, 4.136], [10.464, 0.178, 10.344], [9.216, 3.231, 10.506], [5.073, 10.404, 3.122], [1.414, 9.209, 7.322], [2.031, 6.076, 6.219], [8.654, 1.763, 7.99], [8.722, 5.236, 1.907], [5.574, 2.556, 2.299], [9.727, 2.982, 2.805], [1.065, 2.596, 10.604], [5.857, 7.256, 9.918], [2.682, 10.657, 10.426], [7.987, 4.996, 8.694], [8.899, 6.756, 10.41], [3.681, 8.187, 8.405], [7.49, 9.565, 4.389], [5.337, 10.43, 0.237], [0.52, 5.301, 0.099], [0.408, 3.79, 8.316], [6.17, 1.382, 8.898], [5.432, 6.162, 6.743], [6.184, 9.828, 7.227], [3.739, 2.444, 10.81], [7.789, 7.449, 7.405], [10.561, 6.431, 7.766], [7.849, 0.895, 1.821], [3.944, 3.82, 5.006], [6.069, 1.486, 5.48], [2.313, 10.598, 2.226], [10.359, 8.316, 1.58], [0.456, 8.197, 9.613], [0.694, 0.857, 7.797], [3.966, 9.278, 5.388], [8.085, 6.456, 4.832], [10.655, 8.622, 4.879], [9.29, 9.636, 7.262], [9.216, 4.211, 5.999], [8.087, 9.572, 9.867], [2.114, 8.04, 3.273], [10.321, 10.848, 2.687], [1.486, 2.672, 2.475], [6.47, 4.087, 0.137], [3.396, 3.152, 7.76], [1.572, 0.369, 5.01], [5.023, 7.877, 1.952], [9.455, 0.963, 5.139], [3.431, 4.928, 2.158], [7.728, 8.76, 1.553], [7.417, 3.535, 4.079], [3.75, 0.578, 7.56], [6.548, 3.502, 7.095], [1.15, 3.055, 5.343], [2.891, 5.587, 8.947]], "Zn": [[0.454, 9.232, 3.005], [5.519, 3.06, 4.21], [2.897, 9.985, 4.002], [3.931, 6.889, 9.969], [7.122, 5.822, 10.324], [2.253, 3.765, 9.442], [4.637, 3.76, 1.07], [5.894, 0.681, 1.836], [3.499, 6.801, 2.348], [5.155, 2.109, 7.165], [6.525, 8.825, 0.0], [8.759, 7.097, 1.478], [3.33, 9.628, 7.126], [8.535, 0.147, 3.563], [6.348, 8.788, 2.937], [1.159, 7.143, 4.695]]}}, "structure_relaxed_by_dft": {"cubic_cell_side_angstrom": 10.864, "positions_angstrom": {"In": [[0.188, 1.643, 3.831], [9.267, 8.042, 8.768], [1.079, 10.124, 9.184], [0.835, 7.233, 0.566], [9.947, 5.103, 9.385], [10.39, 1.982, 9.15], [9.16, 10.218, 0.86], [3.718, 9.387, 1.231], [7.628, 3.167, 1.853], [0.024, 10.349, 6.143], [10.737, 3.654, 1.172], [4.342, 0.764, 9.611], [0.277, 4.714, 6.391], [1.681, 7.159, 8.011], [5.648, 10.347, 5.219], [7.405, 5.423, 6.61], [2.176, 1.358, 0.954], [3.804, 4.953, 6.819], [2.212, 1.781, 6.601], [8.641, 8.245, 5.579], [9.127, 4.892, 3.895], [7.271, 3.11, 9.174], [5.699, 7.869, 7.799], [7.675, 10.788, 8.225], [8.027, 2.409, 5.868], [2.265, 4.159, 3.765]], "O": [[2.839, 7.58, 0.5], [0.42, 5.376, 4.096], [10.418, 0.166, 10.289], [9.159, 3.212, 10.492], [5.016, 10.36, 3.124], [1.402, 9.156, 7.281], [2.032, 6.039, 6.189], [8.619, 1.776, 7.952], [8.693, 5.216, 1.874], [5.538, 2.54, 2.279], [9.69, 2.98, 2.807], [1.033, 2.57, 10.578], [5.842, 7.226, 9.883], [2.669, 10.617, 10.388], [7.967, 4.985, 8.655], [8.889, 6.741, 10.381], [3.664, 8.157, 8.392], [7.46, 9.532, 4.388], [5.309, 10.393, 0.234], [0.541, 5.279, 0.104], [0.403, 3.781, 8.293], [6.151, 1.379, 8.879], [5.406, 6.172, 6.674], [6.16, 9.806, 7.219], [3.694, 2.451, 10.747], [7.76, 7.431, 7.376], [10.52, 6.42, 7.719], [7.813, 0.897, 1.805], [3.91, 3.764, 5.007], [6.07, 1.465, 5.457], [2.273, 10.543, 2.215], [10.334, 8.308, 1.581], [0.464, 8.16, 9.589], [0.702, 0.86, 7.764], [3.974, 9.176, 5.376], [8.044, 6.452, 4.785], [10.626, 8.604, 4.848], [9.264, 9.617, 7.244], [9.17, 4.207, 5.973], [8.055, 9.542, 9.841], [2.13, 8.008, 3.26], [10.283, 10.837, 2.667], [1.492, 2.662, 2.471], [6.425, 4.082, 0.132], [3.389, 3.128, 7.748], [1.595, 0.367, 4.988], [5.036, 7.835, 1.93], [9.428, 0.959, 5.13], [3.414, 4.901, 2.164], [7.715, 8.743, 1.563], [7.381, 3.522, 4.047], [3.736, 0.568, 7.521], [6.502, 3.511, 7.06], [1.124, 3.047, 5.325], [2.894, 5.551, 8.915]], "Zn": [[0.487, 9.236, 2.981], [5.487, 3.04, 4.187], [2.92, 9.942, 3.991], [3.924, 6.848, 9.95], [7.112, 5.808, 10.298], [2.269, 3.726, 9.442], [4.606, 3.756, 1.055], [5.855, 0.672, 1.836], [3.508, 6.77, 2.356], [5.133, 2.095, 7.13], [6.499, 8.79, 0.017], [8.733, 7.082, 1.489], [3.312, 9.585, 7.095], [8.492, 0.152, 3.552], [6.337, 8.734, 2.948], [1.159, 7.128, 4.685]]}}, "run_times": ["melt and quench on the learned potential PET-MAD-S 1.6, 2 runs (97 atoms): 3,447 to 5,410 s each on 16 vCPUs (AMD EPYC, Intel Xeon).", "r²SCAN response to a field in our DFT code, 4 runs (97 atoms): 27 to 47 s each on one H100."]}